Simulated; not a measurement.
{"formula": "TaFe2Ir", "space_group": "P4/mmm", "property": "magnetic ground state among collinear orders", "method": {"name": "r²SCAN", "program": "dft", "known_error": "On metals of V to Ni other than oxides and halides in our tests, it told rightly whether a magnet has a net moment or is an antiferromagnet in 82 of 96, made strong magnets' net moments 14% too large on average, and gave moments to 13 of 22 that have no magnetic order. Its competing phases and elements may have used any of our builds. Put on one zero, their energies agreed within 0.13 meV per atom in nine of ten, but about one magnetic run in fifty ended in another state."}, "notes": ["The moments are spins alone, and a site's is that within a sphere whose radius is about 0.4 of its atom's shortest bond.", "The values with spin–orbit coupling rest on a further run, with no atom moved and the spins started along c. All the others leave it out.", "r²SCAN puts the magnetic metals Cr, Fe and Co too low in energy beside many of their compounds, so one that has been made can seem unstable, most of all where that element is among its competing phases.", "Plain r²SCAN's moments in the antiferromagnetic metals that we tested were about right where the measured ones are large, but 1 to 2 μB too high where those are about 2 μB or less. Plain r²SCAN also gives moments, small or large, to many metals that have no magnetic order."], "caution": "Some of these results are doubtful; see the notes after them.", "values": {"magnetic_order": "antiferromagnetic", "kind_of_order_is_decided_in_this_method": true, "net_moment_μB_per_formula_unit": 0.0, "site_moments_μB": {"Fe": [2.36, -2.36]}, "with_spin_orbit": {"sizes_of_spin_moments_μB": {"Fe": 2.36}}, "without_it_on_the_same_k_points": {"sizes_of_spin_moments_μB": {"Fe": 2.36}}, "list_of_orders": [{"order": "the ground state's order (spins opposed in all of the Fe–Fe pairs at 2.73 Å and none at 3.66 Å)", "energy_meV_per_magnetic_atom": -33}, {"order": "spins opposed in all of the Fe–Fe pairs at 2.73 Å and all at 3.66 Å", "energy_meV_per_magnetic_atom": -4.5}, {"order": "parallel spins", "energy_meV_per_magnetic_atom": 0}, {"order": "spins opposed in half of the Fe–Fe pairs at 2.73 Å and none at 3.66 Å", "energy_meV_per_magnetic_atom": 27}]}, "structure": {"cell": {"a": 3.861, "c": 3.66}, "sites": [["Ta", "1a", 0, 0, 0], ["Fe", "2e", 0, 0.5, 0.5], ["Ir", "1c", 0.5, 0.5, 0]], "relaxed_in": "r²SCAN", "starting_structure": "a calculated one from the Alexandria database"}, "ground_state": {"method": "r²SCAN", "program": "dft", "energy_above_hull_meV_per_atom": 101}, "notes_on_the_results": {"notes": ["By their coarse meshes of k-points, the list's energies can be several meV off.", "Spins are opposed in all of the Fe–Fe pairs at 2.73 Å and in none at 3.66 Å. The spins form alternating (100) layers, 1.9 Å apart.", "This is the lowest state found from 23 collinear starts. The list's distances and energies, per Fe, are from rougher runs with fewer k-points, on one structure close to the final one. With the two compared states relaxed and with the full k-points, this state lies 17.5 meV per Fe below parallel spins. The list leaves out further states, from +50 up."]}}